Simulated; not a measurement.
{"formula": "Na4CeY3S8", "space_group": "R-3m", "property": "magnetic ground state among collinear orders", "method": {"name": "r²SCAN", "program": "dft", "known_error": "On compounds of Ce, Yb and the actinides in our tests, it told rightly whether a magnet has a net moment or is an antiferromagnet in 29 of 41, and gave moments to 30 of 43 that have no magnetic order. Its competing phases and elements may have used any of our builds. Put on one zero, their energies agreed within 0.13 meV per atom in nine of ten, but about one magnetic run in fifty ended in another state."}, "notes": ["The moments are spins alone, and a site's is that within a sphere whose radius is about 0.4 of its atom's shortest bond.", "r²SCAN leaves the 4f electron of trivalent Ce at the Fermi level, which can make an insulator a metal. A partly filled 4f shell has several states in r²SCAN, and a calculation can end in one that is up to 0.1 eV per atom above the lowest.", "Beside the open 4f shell of trivalent Ce, Eu or Yb, the gap in r²SCAN usually opens at the 4f levels, and was 4 to 8 times too narrow in our tests on five oxides.", "The moment on Ce is the spin alone, without the orbital moment, which opposes the spin and is usually larger."], "caution": "Some of these results are doubtful; see the notes after them.", "values": {"magnetic_order": "ferromagnetic", "kind_of_order_is_decided_in_this_method": false, "net_moment_μB_per_formula_unit": 1.0, "magnetisation_T": 0.031, "site_moments_μB": {"Ce": 0.99}, "list_of_orders": [{"order": "spins opposed in 2/3 of the Ce–Ce pairs at 8.05 Å and 2/3 at 8.09 Å", "energy_meV_per_magnetic_atom": -0.8}, {"order": "spins opposed in 2/3 of the Ce–Ce pairs at 8.05 Å and 1/3 at 8.09 Å", "energy_meV_per_magnetic_atom": -0.8}, {"order": "spins opposed in none of the Ce–Ce pairs at 8.05 Å and all at 8.09 Å", "energy_meV_per_magnetic_atom": 0.0}, {"order": "parallel spins", "energy_meV_per_magnetic_atom": 0}]}, "structure": {"cell": {"a": 8.051, "c": 19.861}, "sites": [["Na", "3a", 0, 0, 0], ["Na", "9e", 0.5, 0, 0], ["Ce", "3b", 0, 0, 0.5], ["Y", "9d", 0.5, 0, 0.5], ["S", "6c", 0, 0, 0.2425], ["S", "18h", 0.1624, 0.8376, 0.0898]], "relaxed_in": "r²SCAN", "starting_structure": "a calculated one from the Alexandria database"}, "ground_state": {"method": "r²SCAN", "program": "dft", "energy_above_hull_meV_per_atom": 6}, "notes_on_the_results": {"notes": ["By their coarse meshes of k-points, the list's energies can be several meV off.", "The magnetic order is undecided, since the lowest states are too close to rank with confidence. One of them has opposed spins and no net moment, and the values are for another. The spins lie 8.1 Å or more apart and hardly couple, so they would be paramagnetic at all but the lowest temperatures.", "This is the lowest state found from five collinear starts. The list's distances and energies, per Ce, are from rougher runs with fewer k-points, on the structure relaxed from parallel spins. With the full k-points, and relaxed only where that promised a gain, the best other state lies 0.2 meV per Ce higher. The list leaves out the state without moments, which lies at +652."]}}